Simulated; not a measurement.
{"material": "amorphous Al₀.₈B₀.₂O₁.₅ on monolayer MoS₂", "family": "amorphous insulators on monolayer channels", "design": {"channel": "MoS2", "host": "Al", "guest": "B", "share": 0.2, "nitrogen": 0}, "what": "band alignment of amorphous Al₀.₈B₀.₂O₁.₅ and monolayer MoS₂, as the mean of 11 stacks", "method": "A stack is periodic, with one perfect trigonal prismatic sheet of 12 formula units between the two faces of a film of the insulator. The film was melted and quenched alone by the learned potential PET-MAD, with every mass set to 25 u, and four hydrogens on each face, which extra anions balance (two H₂O in an oxide). Restraints kept it within 21 Å, the anions apart, and each hydrogen on an anion near its face. That potential, with D3's dispersion, laid the sheet on the film and set the stack's height. Then r²SCAN+rVV10 relaxed its atoms for up to about eight steps at Γ, and r²SCAN at one other k-point lined up the sheet and the film's middle by the potentials at their atoms. The insulator's edges are medians over 6 cells of the glass alone, which PET-MAD quenched and r²SCAN relaxed. They are from PBE0 with 1/ε∞ of exact exchange, in one snapshot of PET-MAD's zero-point and 300 K vibrations. The sheet is cut from the 2H crystal, as r²SCAN+rVV10 relaxes that. Its edges are the free sheet's in HSE06, each moved as spin–orbit coupling moves r²SCAN's. The code is our DFT code, but for the crystal, the spin–orbit shifts and the glass's ε∞, which are VASP's. VASP is version 6.6.1, in our patched build r9 for the channel, and our patched build r10 for the permittivity. Stacks and cells of the glass are tested by their structures, with limits of our own, and those that fail are left out of the means. A stack fails if its film flew apart in the melt, if its film is polarised, if it holds a molecule of N₂, or if it partly crystallised. A cell of the glass fails for either of the last two reasons, and also counts as partly crystallised if neighbouring cations' bond-order vectors q₆ overlap by over 0.5 on average. One with a bond between two anions is also run in r²SCAN on 2×2×2 k-points, and fails unless it has a gap of at least 0.5 eV there. Any that fail several tests are counted under only one. The method's own check against measurements was made without these tests. A film counts as polarised if its ions' formal charges, such as −2 for O, add up to a dipole of over 15 e Å, or if its potential varies by over 1 eV with depth. That potential is r²SCAN's at the atoms, less the bulk glass's, averaged over each of six layers 3 Å deep, and without the part that the two surfaces share in the median of this design's films. PET-MAD gives forces in two ways, as the gradient of its energy and by a quicker direct prediction, which needn't agree with it. The glass alone was quenched with the gradient. The stacks, and the glasses in the method's own check against measurements, were quenched with the direct forces. The optical permittivity is from r²SCAN in VASP.", "check_against_measurements": {"summary": "This method failed its check, against 20 barriers for holes by photoemission on MoS₂ and WS₂ of one or more layers. A change of insulator was 1.31 eV off (root mean square), where 0.5 was allowed and predicting no change gives 1.28. The values were 1.0 eV off, and the worst, one each of TiO₂ and ZnO, 2.5 eV. Three changes of channel on silica were 0.95 eV off, against 0.57. Six conduction edges by internal photoemission were from 0.4 eV too low to 1.4 eV too high. These figures are from before hydrogen was tethered to the anions in the melt. The channel's gap, which the barrier for electrons subtracts, is unchecked, as are the density, the permittivity and the bonds.", "properties": {}}, "caveats": ["A stack has a gap if r²SCAN gives it over 0.3 eV at its one k-point. The others are averaged in, and the mean is unsound if they are the majority.", "By our own rule, a cell is partly crystallised if its cations' strongest Bragg peak is over half a perfect crystal's. Glassy ones have 0.15 to 0.4 of it, and some lie between.", "The hybrid's gaps of these glasses can miss those of real films by about 2 eV either way. Silica's is 9.9 eV against a measured 8.9 (Afanas'ev and Stesmans, 2000).", "The quick quench leaves defects in some films, such as molecules of water, or silicon with under four anions."], "caution": "Some of these results are doubtful; see the notes after them.", "against_photoemission": "This very pair wasn't compared. In the check's Al₂O₃ on monolayer MoS₂, the insulator's conduction edge over the channel's valence edge is 0.31 eV above one group's measured value, and the barrier for holes is 0.61 eV below one group's measured value. In the check's Al₂O₃ on multilayer MoS₂, the barrier for holes is within 0.1 eV of the median of 2 series of measurements (whose values span 0.0 eV). This design may miss by another amount.", "percent_of_stacks_with_a_gap": 100.0, "channel_gap_ev": 2.088, "values": {"electron_barrier_ev": 2.391, "hole_barrier_ev": 2.972, "insulator_gap_ev": 7.452, "density_g_cm3": 2.588, "optical_permittivity": 2.469}, "standard_errors_of_sampling": {"electron_barrier_ev": 0.131, "hole_barrier_ev": 0.16, "insulator_gap_ev": 0.108, "density_g_cm3": 0.052, "optical_permittivity": 0.03}, "standard_deviation_between_stacks_ev": 0.42, "with_the_glass_edges_from": {"r2scan": {"electron_barrier_ev": 1.456, "hole_barrier_ev": 0.936}, "hse06": {"electron_barrier_ev": 1.691, "hole_barrier_ev": 1.78}, "dielectric_dependent_pbe0_at_rest": {"electron_barrier_ev": 2.54, "hole_barrier_ev": 3.208}}, "tests_of_the_structures": {"stacks": {"calculated": 16, "passed": 11, "polarised": 5}, "cells_of_the_glass": {"calculated": 6, "passed": 6}}, "estimate_for_four_sheets": {"how": "No such stack was calculated. Four free sheets' edges are placed by the potentials at their outermost sheet's atoms, in the monolayer's line-up. They are from a 6×6 k-mesh, which can widen the gap by about 0.1 eV.", "electron_barrier_ev": 2.399, "hole_barrier_ev": 3.512, "channel_gap_ev": 1.541}, "definitions": "The barrier for holes is the channel's valence edge less the insulator's, and that for electrons is the insulator's conduction edge less the channel's. By our own rule, the glass's valence edge passes over one filled level for every 20 anions, which in oxides usually puts it 0.2 to 0.7 eV under the highest, and with nitrogen can put it further. Its conduction edge passes over up to as many empty levels that are spread over fewer than ten atoms.", "notes_on_the_results": {"caveats": ["The barriers rest on the dipoles of the film's faces, which the potential and the assumed amount of hydrogen set, and the standard errors leave that out. The potential feels no long-range field, and nothing keeps a film unpolarised. So a stack's barriers are for the film's middle, between faces whose own can differ by up to 1 eV in the stacks that count. An insulator that is grown on a sheet may meet it quite differently, and its screening of the sheet's gap isn't included."]}, "run_times": ["r²SCAN and HSE06 on the channel in our DFT code, 2 runs (3 to 12 atoms): 8 to 30 s each on 16 vCPUs (AMD EPYC, Intel Xeon).", "melt and quench of the film with PET-MAD, 16 runs (152 atoms): 932 to 2,640 s each on 4 vCPUs (AMD EPYC, Intel Xeon).", "relaxation of the sheet on the film with PET-MAD and D3, 16 runs (188 atoms): 267 to 714 s each on 4 vCPUs (AMD EPYC, Intel Xeon).", "r²SCAN+rVV10 relaxation of the stack in our DFT code, 16 runs (188 atoms): 43 to 129 s each on 16 vCPUs (AMD EPYC, Intel Xeon).", "melt, quench and vibrations of the glass with PET-MAD, on its energy's gradient, 6 runs (125 atoms): 3,114 to 3,451 s each on 4 vCPUs (Intel Xeon).", "r²SCAN relaxation of the glass in our DFT code, 6 runs (125 atoms): 137 to 640 s each on 16 vCPUs (AMD EPYC, Intel Xeon).", "levels of the glass in our DFT code, once with HSE06 and twice with dielectric-dependent PBE0, 6 runs (125 atoms): 153 to 411 s each on 16 vCPUs (AMD EPYC, Intel Xeon)."]}